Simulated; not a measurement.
{"formula": "La6Ga11TaO28", "space_group": "C2", "property": "band gap", "method": {"name": "HSE06, without phonons or spin–orbit coupling, but for the values that name the coupling", "program": "dft"}, "notes": ["Whether the gap is direct is left open, since the calculated cell is nearly 2 copies of a smaller one, whose bands it folds together.", "The change that spin–orbit coupling makes to the gap is from HSE06 made self-consistent with it."], "values": {"band_gap_eV": 5.32, "gap_type": null, "least_direct_gap_eV": null, "band_gap_with_spin_orbit_eV": 5.3}, "structure": {"cell": {"a": 17.597, "b": 8.241, "c": 10.247, "beta": 125.65}, "sites": [["La", "2a", 0, 0, 0], ["La", "2b", 0, 0.9848, 0.5], ["La", "4c", 0.21, 0.6292, 0.2107], ["La", "4c", 0.2143, 0.6295, 0.714], ["Ga", "2a", 0, 0.4182, 0], ["Ga", "4c", 0.0039, 0.6563, 0.763], ["Ga", "4c", 0.1187, 0.2953, 0.8743], ["Ga", "4c", 0.1218, 0.3004, 0.3654], ["Ga", "4c", 0.1643, 0.9196, 0.4298], ["Ga", "4c", 0.1687, 0.9154, 0.9347], ["Ta", "2b", 0, 0.4162, 0.5], ["O", "4c", 0.0364, 0.2375, 0.158], ["O", "4c", 0.0418, 0.237, 0.6573], ["O", "4c", 0.0683, 0.5702, 0.6837], ["O", "4c", 0.0696, 0.8007, 0.4119], ["O", "4c", 0.0731, 0.5611, 0.1949], ["O", "4c", 0.0771, 0.8003, 0.9297], ["O", "4c", 0.1104, 0.444, 0.4947], ["O", "4c", 0.1073, 0.4555, 0.9843], ["O", "4c", 0.1541, 0.1189, 0.5002], ["O", "4c", 0.1552, 0.1135, 0.0042], ["O", "4c", 0.1655, 0.9138, 0.7555], ["O", "4c", 0.1683, 0.9206, 0.2581], ["O", "4c", 0.2255, 0.3364, 0.879], ["O", "4c", 0.2311, 0.3372, 0.3817]], "relaxed_in": "r²SCAN", "starting_structure": "a calculated one from the Materials Project"}, "ground_state": {"method": "r²SCAN", "program": "dft", "energy_above_hull_meV_per_atom": 2, "band_gap_eV": 4.25, "band_gap_with_spin_orbit_eV": 4.23, "magnetic_order": "none"}, "notes_on_the_results": {"on_the_method": {"known_error": "In our tests on 35 oxides of early transition metals to which it gave over 4 eV, HSE06's gap was always wider than the measured one, mostly an edge of absorption, by 1.0 eV on average."}}, "run_times": {"this_property": ["HSE06 single point with band energies (46 atoms, 16 k-points, bands at 4 k-points): 54 s on 32 vCPUs (AMD EPYC).", "HSE06 single point with band energies (46 atoms, 8 k-points, bands at 1 k-point): 34 s on 16 vCPUs (AMD EPYC).", "HSE06+SOC single point with band energies (46 atoms, 8 k-points, bands at 1 k-point): 3.3 min on 32 vCPUs (AMD EPYC).", "Together these used 2.4 vCPU-hours."]}}